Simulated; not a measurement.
{"formula": "CsNa2GdBr6", "space_group": "R3", "property": "magnetic ordering temperature, exchange couplings and magnons", "method": {"name": "r²SCAN+rVV10 fit to collinear orders' energies, with a classical Monte Carlo", "program": "The DFT code and UppASD 6.0.2", "known_error": "Our tests had too few crystals with such spins to give its error."}, "notes": ["These values belong to the calculated collinear order, which may well not be the real one, and another order would have others.", "The couplings are from the energies of collinear orders, with the relaxed crystal held. 10 runs were made, in cells of up to 40 atoms. The k-meshes have 12 to 18 points.", "The remaining notes are on the crystal's structure and ground state.", "The gap of a halide in r²SCAN+rVV10 is typically 25 to 35% too narrow, by our tests.", "r²SCAN+rVV10 can choose the wrong magnetic order, or give one to a crystal that really has none."], "caution": "The crystal's structure or ground state is in some doubt; see the notes after the results.", "structure": {"cell": {"a": 7.528, "c": 20.646}, "sites": [["Cs", "3a", 0, 0, 0], ["Na", "3a", 0, 0, 0.2121], ["Na", "3a", 0, 0, 0.7341], ["Gd", "3a", 0, 0, 0.5427], ["Br", "9b", 0.0011, 0.3241, 0.4713], ["Br", "9b", 0.123, 0.7805, 0.2992]], "relaxed_in": "r²SCAN+rVV10", "starting_structure": "a calculated one, made by putting other elements into a structure from the Materials Project or the Crystallography Open Database and relaxing it with the learned potential PET-OMat"}, "values": {"curie_temperature_K": null}, "ground_state": {"method": "r²SCAN+rVV10", "program": "dft", "energy_above_hull_meV_per_atom": 48, "magnetic_order": "ferromagnetic", "kind_of_order_is_decided_in_this_method": false}, "notes_on_the_results": {"notes": ["They are fitted to E = −Σ J e·e over pairs of unit vectors, so a positive J favours parallel spins. There are 2 couplings, out to 8.1 Å, which take in those of longer bonds. The fit misses the energies by 0.00 meV per spin, where those energies span 0.01 meV per spin. The spins are Gd 7.0 μB, by the orders' net moments.", "No coupling reaches 0.01 meV, so its spins are as good as free, and there are no values.", "The remaining notes are on the crystal's structure and ground state.", "The magnetic order is undecided, since the lowest states are too close to rank with confidence. The spins lie 7.5 Å or more apart and hardly couple, so they would be paramagnetic at all but the lowest temperatures."]}, "run_times": {"this_property": ["r²SCAN+rVV10 single point, 10 runs (spin-polarised): from 9 s (20 atoms, 16 k-points) to 38 s (40 atoms, 12 k-points) on 16 vCPUs (Intel Xeon), summing to 3.6 min."]}}